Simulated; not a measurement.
{"formula": "LaNi2Si", "space_group": "Cmcm", "property": "electric field gradients and quadrupole couplings", "method": {"name": "r²SCAN", "program": "our DFT code", "known_error": "In our tests on 74 crystals, 83 quadrupole couplings of various elements lay typically 10% from the measured ones, and within 25% four times in five, though small ones can be far off."}, "notes": ["The gradients are for atoms at rest. Vzz is the tensor's principal value of largest size. A coupling is the size of eQVzz/h, for the isotope's tabulated quadrupole moment Q (Stone, IAEA, INDC(NDS)-0833, 2021). A site's number counts its element's sites in the structure's order."], "caution": "Some of these results are doubtful; see the notes after them.", "values": {"sites": {"La": {"Vzz_1e21_V_per_m2": -6.26, "asymmetry": 0.79, "Vzz_axis": "along a", "isotope": "139La", "quadrupole_coupling_size_MHz": 31.2, "highest_NQR_line_MHz": 6.24}, "Ni1": {"Vzz_1e21_V_per_m2": 5.69, "asymmetry": 0.88, "isotope": "61Ni", "quadrupole_coupling_size_MHz": 22.3, "highest_NQR_line_MHz": 12.5}, "Ni2": {"Vzz_1e21_V_per_m2": 0.29, "asymmetry": 0.72, "isotope": "61Ni", "quadrupole_coupling_size_MHz": 1.13, "highest_NQR_line_MHz": 0.614}, "Si": {"Vzz_1e21_V_per_m2": 0.44, "asymmetry": 0.43}}}, "structure": {"cell": {"a": 4.035, "b": 17.114, "c": 3.981}, "sites": [["La", "4c", 0, 0.1022, 0.25], ["Ni", "4c", 0, 0.4579, 0.25], ["Ni", "4c", 0, 0.7515, 0.25], ["Si", "4c", 0, 0.3172, 0.25]], "relaxed_in": "r²SCAN", "starting_structure": "a calculated one from the Open Quantum Materials Database"}, "ground_state": {"method": "r²SCAN", "program": "our DFT code", "energy_above_hull_meV_per_atom": 40, "magnetic_order": "none"}, "notes_on_the_results": {"notes": ["The gradient at Ni1 and Ni2 is less sure than the known error says. In our repeats of gradients over 0.3 × 10²¹ V/m² that passed our other checks, our DFT code's and VASP's sizes differed by over a quarter at 17 of 48 sites of Ni and 12 of 44 of Ir, against 4% of all others.", "At Ni1, Ni2 and Si, a coarser mesh of k-points may change the gradient by up to a quarter, or by 0.04 × 10²¹ V/m² where it is small.", "Where the asymmetry is near 1, Vzz's sign and axis say little.", "The remaining notes are on the crystal's structure and ground state.", "The crystal lies 40 meV per atom above another structure of this formula, a measured one (COD 7245810) in space group R-3m."]}, "run_times": {"this_property": ["Our DFT code, r²SCAN single point with electric field gradients, 2 runs (8 atoms): 9 s (1,404 k-points) and 18 s (3,072 k-points) on 16 vCPUs (AMD EPYC)."]}}